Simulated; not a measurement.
{"formula": "SrTiSiO5", "space_group": "C2/c", "property": "point defect", "of": {"defect": "F on O's site", "site": ["O", "4e", 0, 0.0611, 0.25]}, "method": {"name": "r²SCAN supercell at one k-point, searched from several starting structures in PBEsol, corrected for its size, and set against HSE06's band edges", "program": "VASP 6.6.1, with our DFT code for the band edges and the permittivity, and pydefect 0.10.1 for the correction"}, "notes": ["Only the nearest neighbours are listed, so longer bonds may be left out. In such a compound of Ti, HSE06's gap may be too wide as well as too narrow, and the levels' depths err with it. The edges' error also passes into the formation energies of charged states, and of those with a shallow or localised carrier.", "The remaining notes are on the crystal's structure and ground state.", "In a wide-gap oxide of Ti, V, Nb, Ta, Mo or W, the gap in r²SCAN is typically 0 to 15% below the measured edge of absorption, by our tests."], "caution": "Some of these results are doubtful; see the notes after them.", "values": {"host_band_gap_eV": 4.52, "stable_charges": [1, 0], "further_charges_may_be_stable": true, "transition_levels": [{"charges": "+1/0", "above_valence_band_eV": 3.7, "below_conduction_band_eV": 0.82, "kind": "electron localised at the defect"}], "formation_energy_with_fermi_level_at_valence_band_top_eV": {"+1": -4.01, "0": -0.31}, "formation_energy_with_fermi_level_in_mid_gap_eV": -1.75, "growth_for_these_energies": {"favours_the_defect": "most", "chemical_potentials_from_elements_at_0_K_eV": {"F": -4.92, "O": -4.4}, "in_equilibrium_with": ["solid SrSiO₃ from the Materials Project", "solid Sr₄Ti₅Si₄O₂₂ from the Materials Project", "solid SrF₂ from the Materials Project", "solid SiO₂ from the Materials Project", "solid TiSi from the Materials Project"]}, "unpaired_electrons": {"+1": 0, "0": 1}, "capture_of_a_carrier": {"charge_before": 0, "captures": "hole", "zero_phonon_line_eV": 3.7, "relaxation_energy_eV": 1.03, "mean_phonon_energy_meV": 89, "huang_rhys_factor": 11.5, "classical_barrier_to_nonradiative_capture_eV": 1.74, "emission_peak_if_radiative_eV": 2.67, "emission_width_at_300_K_eV": 0.74}}, "structure": {"cell": {"a": 6.701, "b": 8.917, "c": 7.115, "beta": 113.64}, "sites": [["Sr", "4e", 0, 0.3314, 0.25], ["Ti", "4a", 0, 0, 0], ["Si", "4e", 0, 0.6858, 0.25], ["O", "4e", 0, 0.0611, 0.25], ["O", "8f", 0.0929, 0.2091, 0.6133], ["O", "8f", 0.1892, 0.4262, 0.9047]], "relaxed_in": "r²SCAN", "starting_structure": "a calculated one from the Alexandria database"}, "ground_state": {"method": "r²SCAN", "program": "our DFT code", "energy_above_hull_meV_per_atom": 4, "magnetic_order": "none"}, "notes_on_the_results": {"notes": ["Its formation energy is below zero at every Fermi level, so either the crystal takes up this defect in bulk, or a competing phase that would limit it isn't listed.", "Charges from +1 to −1 were calculated, in a supercell of 80 atoms whose images lie 10.0 Å apart. There, at one mean-value k-point, away from Γ, VASP relaxed eleven defect structures with PBEsol, and then, with r²SCAN, the best at each charge that the defect held. A relaxation stops, often at its first step in the second functional, once it is predicted to gain under 4 meV more in the first or 8 meV in the second, and that gain is counted. One that runs out of steps may have up to 50 meV left. The size correction (after Kumagai and Oba) uses a static permittivity of 15 to over 200 by axis. Of three sites it is on the one that is lowest at a charge of +1, by 0.69 and 1.10 eV in PBEsol. Its other charges were started only there, and on another site its levels may differ.", "Aligned by the mean electrostatic potential, HSE06's valence-band top lies 0.75 eV below r²SCAN's, and its conduction-band bottom 0.45 eV above r²SCAN's, whose gap is 3.31 eV with the supercell's settings. Unless it is said below, a deep level stays put while those edges move, so its depth changes by that edge's shift.", "At the level (+1/0) the electron is localised on a single Ti (one with 1 F and 5 O neighbours). Its energy is taken from the orbital that it fills, in the distorted cell with that orbital empty, since r²SCAN would spread it out, and moves with the conduction-band bottom from r²SCAN to HSE06. It isn't known whether the defect can turn negative, since no starting structure put a second electron into the first one's distortion.", "At a charge of +1, it has 2 Ti at 2.02 Å and 1 Sr at 2.39 Å, where O had 2 Ti at 1.86 Å and 1 Sr at 2.41 Å. At a charge of 0 the defect has the localised electron. 88% of its orbital is on one Ti. The Ti's 5 bonds to O, of 1.74 to 2.01 Å, lengthen by between 0.06 and 0.12 Å, and its bond to F, of 2.02 Å, shortens by 0.02 Å.", "These energies put the crystal 4 meV per atom above its competing phases of other formulas, which is within the functional's error, so it is taken as level with them, which narrows the chemical potentials' range or fixes them.", "At a charge of 0 the defect can capture a hole from the valence-band top, which frees 3.70 eV. The atoms then move, by 2.6 amu^½ Å in mass-weighted distance, and give 1.03 eV to phonons, so the emission peaks at 2.67 eV. Of that relaxation, 0.40 eV is the correction for the cell's size, mostly for the ions' polarisation beyond it. The motion and its forces are only those within the cell. By the forces that set off that motion, the phonons' mean energy is 89 meV, and so the Huang–Rhys factor is 12. That makes the band 0.71 eV wide at half its height in the cold, and 0.74 eV at 300 K. The two states' parabolas cross 1.7 eV up, which is the classical barrier to capture without light. Any error in HSE06's gap passes into these energies. Stiff modes rule the phonons' mean energy, so the Huang–Rhys factor is a lower bound. The hole is taken from its band's edge, though by this method it first traps itself in this crystal, by 0.89 eV, which would lower the zero-phonon line by as much. In our tests in GaN, this method's emission peaks were 0.15 to 0.9 eV too low.", "At a charge of −1 the extra electrons spread widely from each of the search's usual starting structures that settled in PBEsol, whose conduction band lies too low. A DX centre isn't ruled out.", "By this method an electron also traps itself in the perfect crystal, by 0.64 eV, so no more than the rest of its depth binds it to the defect.", "F₂ and O₂ are taken as no richer than at 1000 K and 1 bar, and all else is at 0 K. With the Fermi level less than 4.01 eV above the valence-band top its energy is below zero, so it would form until it had pushed the Fermi level back."], "on_the_method": {"known_error": "Twenty donors' levels were 0.15 eV from measured ones on average, but the seven deeper than 0.1 eV were 0.4 off and the worst 1.4; formation energies were 0.5 eV off for Schottky and Frenkel pairs, nearly all in halides, and a like calculation of neutral oxygen vacancies was 0.8 eV off."}}, "run_times": {"this_property": ["Our DFT code, r²SCAN single point (16 atoms, 48 k-points): 9 s on 4 vCPUs (AMD EPYC).", "Our DFT code, HSE06 single point with band energies (16 atoms, 30 k-points, bands at 5 k-points): 71 s on 16 vCPUs (AMD EPYC).", "Our DFT code, r²SCAN single point with band energies (16 atoms, 120 k-points, bands at 4 k-points): 14 s on 4 vCPUs (AMD EPYC).", "Our DFT code, r²SCAN DFPT Γ-point phonons, permittivity and Born charges with their ground state (16 atoms, 48 k-points, further k-points of its own for the field's response): 31 s on 16 vCPUs (AMD EPYC).", "Our DFT code, r²SCAN DFPT Γ-point phonons with their ground state (16 atoms, 192 k-points): 63 s on 16 vCPUs (AMD EPYC).", "pydefect, finite-size charge corrections, 13 runs: 2 to 4 s each on 4 vCPUs (Intel Xeon), summing to 37 s.", "Its runs, timed or not, include those on the perfect crystal, and any on an element, but not those behind its hull of competing phases."]}}